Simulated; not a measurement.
{"series": "recombinative desorption, as the strain changes (reaction: Cl* + H* → HCl(g); crystal: Si₀.₇₅Ge₀.₂₅; face: (001)-2×1; cover of the other sites: H; at neighbouring atoms of two dimers in one row (Si–Cl and Si–H))", "what_changes": "the strain", "about": "These values are gathered from the members' own records, and the series may have further members that aren't given here. A pair of members is compared in the methods that have both. The methods disagree on it if two put it in opposite orders, each by more than any stated margin, and it's otherwise too close to tell if one is within that margin. Signs are counted likewise. A percentage is null where the mean size is within the margin. Agreement between methods doesn't show that they're right.", "quantities": [{"quantity": "the reaction energy, in eV", "methods_and_checks": [{"for": ["that of growth on Si"], "about": "Plane-wave PAW DFT on slabs in the DFT code, with no zero-point terms. A learned potential proposed the structures, r²SCAN+rVV10 converged them, and any other method is a single point on those. This sort of step missed our check against measurements. Against 6 measured barriers to the desorption of H₂ from Si, Ge and diamond, and of HCl and HBr from Ge, with zero-point terms added and the lowest of our mechanisms for each, r²SCAN+rVV10 was off by 0.33 eV on average (15% of their mean size), and too high in 4. On the same structures the error was 0.34 eV (15%) in HSE06-D3(BJ), 0.43 eV (19%) in rev-vdW-DF2, 0.49 eV (21%) in RPBE. Of 8 differences over 0.3 eV between those cases, r²SCAN+rVV10 had the right sign in 8, and was off by 0.63 eV (39%) on average. Most of the references rest on desorption peaks with an assumed prefactor, and are uncertain by about 15%. The largest misses, on diamond, are each for one mechanism. RPBE has no dispersion term, so can put a state that dispersion binds, as it does a large adsorbed molecule, far too high. The methods' agreement is therefore also counted without it."}, {"for": ["none"], "about": "Plane-wave PAW DFT on slabs in the DFT code, with no zero-point terms. A learned potential proposed the structures, r²SCAN+rVV10 converged them, and any other method is a single point on those. This sort of step missed our check against measurements. Against 6 measured barriers to the desorption of H₂ from Si, Ge and diamond, and of HCl and HBr from Ge, with zero-point terms added and the lowest of our mechanisms for each, r²SCAN+rVV10 was off by 0.33 eV on average (15% of their mean size), and too high in 4. On the same structures the error was 0.34 eV (15%) in HSE06-D3(BJ), 0.43 eV (19%) in rev-vdW-DF2, 0.49 eV (21%) in RPBE. Of 8 differences over 0.3 eV between those cases, r²SCAN+rVV10 had the right sign in 8, and was off by 0.63 eV (39%) on average. Most of the references rest on desorption peaks with an assumed prefactor, and are uncertain by about 15%. The largest misses, on diamond, are each for one mechanism. RPBE has no dispersion term, so can put a state that dispersion binds, as it does a large adsorbed molecule, far too high. The methods' agreement is therefore also counted without it. A value “on a cluster” is a hybrid's on the slab, corrected to the named method on a cluster that is cut from it, and so isn't independent of that hybrid's."}], "members": [{"member": "that of growth on Si", "r²SCAN+rVV10": 3.2, "HSE06-D3(BJ)": 3.2, "rev-vdW-DF2": 3.13, "RPBE": 2.78, "ωB97M-V": 3.56}, {"member": "none", "note": "Its own record lists a doubt.", "r²SCAN+rVV10": 3.19, "HSE06-D3(BJ)": 3.18, "rev-vdW-DF2": 3.11, "RPBE": 2.77}], "agreement": {"margin": 0.03, "all methods but RPBE": {"on_each_member's_sign": {"agree": 2, "disagree": 0}, "on_each_pair's_order": {"agree": 0, "disagree": 0, "too_close_to_tell": 1}}, "all methods": {"on_each_member's_sign": {"agree": 2, "disagree": 0}, "on_each_pair's_order": {"agree": 0, "disagree": 0, "too_close_to_tell": 1}}, "HSE06-D3(BJ) against r²SCAN+rVV10": {"on_each_member's_sign": {"agree": 2, "disagree": 0}, "on_each_pair's_order": {"agree": 0, "disagree": 0, "too_close_to_tell": 1}, "mean_difference": -0.005, "mean_absolute_difference_as_percent_of_the_mean_size": 0.2, "mean_absolute_difference_in_changes_between_members_as_percent_of_their_mean_size": null}, "rev-vdW-DF2 against r²SCAN+rVV10": {"on_each_member's_sign": {"agree": 2, "disagree": 0}, "on_each_pair's_order": {"agree": 0, "disagree": 0, "too_close_to_tell": 1}, "mean_difference": -0.075, "mean_absolute_difference_as_percent_of_the_mean_size": 2.3, "mean_absolute_difference_in_changes_between_members_as_percent_of_their_mean_size": null}, "RPBE against r²SCAN+rVV10": {"on_each_member's_sign": {"agree": 2, "disagree": 0}, "on_each_pair's_order": {"agree": 0, "disagree": 0, "too_close_to_tell": 1}, "mean_difference": -0.42, "mean_absolute_difference_as_percent_of_the_mean_size": 13.1, "mean_absolute_difference_in_changes_between_members_as_percent_of_their_mean_size": null}}}]}